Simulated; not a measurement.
{"formula": "Li2C5O5·2H2O", "space_group": "C2/c", "property": "band gap", "method": {"name": "HSE06, without phonons or spin–orbit coupling, but for the values that name the coupling", "program": "dft", "known_error": "In our tests on 150 semiconductors to which it gave 1 to 4 eV, HSE06 missed the measured gap by 0.3 eV on average, and was up to about 1 eV too narrow in ionic ones."}, "notes": ["Coordinates of k are in the reciprocal axes of the conventional cell."], "structure": {"cell": {"a": 14.863, "b": 7.564, "c": 6.38, "beta": 105.79}, "sites": [["Li", "8f", 0.112, 0.0584, 0.3128], ["H", "8f", 0.1983, 0.1389, 0.6865], ["H", "8f", 0.2435, 0.0388, 0.1328], ["C", "4e", 0, 0.7395, 0.25], ["C", "8f", 0.0513, 0.441, 0.275], ["C", "8f", 0.0827, 0.374, 0.791], ["O", "4e", 0, 0.9056, 0.25], ["O", "8f", 0.1024, 0.3091, 0.2988], ["O", "8f", 0.1654, 0.3239, 0.8317], ["O", "8f", 0.1835, 0.0242, 0.6151]], "relaxed_in": "r²SCAN+rVV10", "starting_structure": "a measured one from the Crystallography Open Database"}, "values": {"band_gap_eV": 2.43, "gap_type": "indirect, but nearly direct", "valence_top_at": "Γ", "conduction_bottom_at": "zone-boundary point k = (1, 0, 0)", "least_direct_gap_eV": 2.46, "least_direct_gap_at": "Γ", "band_gap_with_spin_orbit_eV": 2.43}, "ground_state": {"method": "r²SCAN+rVV10", "program": "dft", "energy_above_hull_meV_per_atom": 177, "band_gap_eV": 1.87, "magnetic_order": "none"}, "notes_on_the_results": {"notes": ["Spin–orbit coupling doesn't change the gap in r²SCAN on this structure, and so is taken not to change HSE06's."]}, "run_times": {"this_property": ["HSE06 single point with band energies (36 atoms, 30 k-points, bands at 4 k-points): 30 s on 16 vCPUs (AMD EPYC).", "r²SCAN single point (36 atoms, 30 k-points): 12 s on 4 vCPUs (AMD EPYC).", "r²SCAN single point (36 atoms, 120 k-points): 11 s on 16 vCPUs (AMD EPYC).", "r²SCAN single point with band energies, 2 runs (36 atoms, 30 k-points): 7 s (bands at 10 k-points) and 15 s (bands at 78 k-points) on 16 vCPUs (AMD EPYC).", "r²SCAN+SOC single point with band energies (36 atoms, 30 k-points, with a search for the band edges over many further k-points): 18 s on 16 vCPUs (AMD EPYC).", "Together these used 22 vCPU-minutes.", "Of these, the runs added for a study of the band edges with spin–orbit coupling (methods run: r²SCAN, r²SCAN+SOC) used 14 vCPU-minutes.", "A calculation may also rest on runs that weren't added for it."]}}